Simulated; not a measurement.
{"formula": "Rh2CuZn6", "space_group": "C2/m", "property": "electric field gradients and quadrupole couplings", "method": {"name": "r²SCAN", "program": "dft", "known_error": "In our tests on 74 crystals, 83 quadrupole couplings of various elements lay typically 10% from the measured ones, and within 25% four times in five, though small ones can be far off."}, "notes": ["The gradients are for atoms at rest. Vzz is the tensor's principal value of largest size. A coupling is the size of eQVzz/h, for the isotope's tabulated quadrupole moment Q (Stone, IAEA, INDC(NDS)-0833, 2021). A site's number counts its element's sites in the structure's order."], "caution": "Some of these results are doubtful; see the notes after them.", "structure": {"cell": {"a": 11.279, "b": 3.695, "c": 6.146, "beta": 109.16}, "sites": [["Rh", "4i", 0.4373, 0, 0.6661], ["Cu", "2a", 0, 0, 0], ["Zn", "4i", 0.105, 0, 0.6641], ["Zn", "4i", 0.2209, 0, 0.3274], ["Zn", "4i", 0.3437, 0, 0.0041]], "relaxed_in": "r²SCAN", "starting_structure": "a calculated one from the Alexandria database"}, "values": {"sites": {"Rh": {"Vzz_1e21_V_per_m2": -3.97, "asymmetry": 0.3}, "Cu": {"Vzz_1e21_V_per_m2": 4.48, "asymmetry": 0.1, "Vzz_axis": "along a", "isotope": "63Cu", "quadrupole_coupling_size_MHz": 23.8, "highest_NQR_line_MHz": 11.9}, "Zn1": {"Vzz_1e21_V_per_m2": 2.48, "asymmetry": 0.83, "isotope": "67Zn", "quadrupole_coupling_size_MHz": 7.33, "highest_NQR_line_MHz": 1.99}, "Zn2": {"Vzz_1e21_V_per_m2": 3.67, "asymmetry": 0.92, "isotope": "67Zn", "quadrupole_coupling_size_MHz": 10.8, "highest_NQR_line_MHz": 2.9}, "Zn3": {"Vzz_1e21_V_per_m2": 2.9, "asymmetry": 0.41, "isotope": "67Zn", "quadrupole_coupling_size_MHz": 8.57, "highest_NQR_line_MHz": 2.49}}}, "ground_state": {"method": "r²SCAN", "program": "dft", "energy_above_hull_meV_per_atom": 95, "magnetic_order": "none"}, "notes_on_the_results": {"notes": ["By Löwdin's projections, Cu's d orbitals hold 9.80 electrons, and dxy + dx²−y² − (dxz + dyz)/2 − dz² is −0.01, with z along the axis of Vzz. These counts move charge from anions to cations, so they compare only between sites with like neighbours, and to about 0.03 electron. A positive imbalance makes Vzz more positive, but uneven p orbitals, which aren't counted, often outweigh it.", "At Rh, Zn1, Zn2 and Zn3, a coarser mesh of k-points may change the gradient by up to a quarter, or by 0.04 × 10²¹ V/m² where it is small.", "Where the asymmetry is near 1, Vzz's sign and axis say little."]}, "run_times": {"this_property": ["r²SCAN single point with electric field gradients, 2 runs (9 atoms): 25 s (1,620 k-points) and 46 s (3,388 k-points) on 16 vCPUs (AMD EPYC).", "r²SCAN single point (9 atoms, 784 k-points): 24 s on 16 vCPUs (AMD EPYC).", "Together these used 25 vCPU-minutes."]}}